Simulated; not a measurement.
{"formula": "AuSbO3", "space_group": "C2/m", "property": "lattice thermal conductivity", "of": {"temperature_K": 600}, "method": {"name": "the phonons' Boltzmann equation with three-phonon, four-phonon and isotope scattering but none by electrons, and wave-like tunnelling between branches, on forces from r²SCAN", "program": "The DFT code, phono3py 4.13 and FourPhonon 1.3, with our own scripts for the force constants", "known_error": "In our test of r²SCAN near 300 K on 44 crystals that are bonded in three dimensions, it lay typically 13% above single crystals' measured values and 50% above polycrystals', and one in ten was off by a factor of 2. None of those was a metal or a magnet, or held hydrogen."}, "notes": ["The crystal is taken as perfectly ordered, and any mixing of its elements on one kind of site, as in a solid solution, would usually lower the conductivity, and greatly if their masses differ widely.", "The conductivity is a mean over directions, for the perfect lattice as it is at 0 K, whether or not that survives to this temperature.", "The force constants were fitted to the forces in 142 randomly displaced supercells, without the long-range forces of Born charges, which need a gap.", "In r²SCAN the crystal has no gap, or one of under 0.1 eV. Heat that electrons carry, which is most of a good metal's, is left out, and so is their scattering of phonons. In our test, InAs, InSb and black phosphorus, whose calculated gaps are under 0.1 eV, came within 13% of their measured conductivities. Cu, TiC and θ-TaN came within 15% of the lattice's part in published calculations that have that scattering, but W was 4 times as high. Al was about 2 to 3.5 times as high as published even without it. TiN, HfN, TaC and NbC, which were checked for their high values, were 4 to 9 times as high as published lattice parts.", "The strongest bonds set the cubic forces' share, which says little of a loosely held atom.", "The carriers' medians are weighted by the heat that each mode carries, and that of the free path needn't be the product of the other two. These medians follow whichever modes still carry the heat, so more scattering can raise them.", "Branches are counted from the lowest at each wavevector.", "The phonons' mesh has 990 wavevectors, and a listed mode's share of the heat is that of all its equivalent wavevectors together. The modes nearest Γ also stand for the longer waves that the mesh misses, so their shares, and those of the lowest frequencies, depend on the mesh. The four-phonon rates are sampled at random, so the lifetime and share of a mode that is scattered mostly that way can be far off.", "Tunnelling between branches is in the conductivity, and is left out of the shares of the heat and of the medians.", "The heat capacity and the diffusivity too are the vibrations' alone.", "The supercells' electrons are smeared by 0.2 eV, which weakens any anomaly that comes from the Fermi surface.", "Wavevectors q are in the reciprocal axes of the conventional cell. After ≡ comes the shortest equivalent one.", "The values leave out spin–orbit coupling."], "caution": "The crystal's structure or ground state is in some doubt; see the notes after the results.", "structure": {"cell": {"a": 5.394, "b": 9.218, "c": 6.471, "beta": 105.76}, "sites": [["Au", "4g", 0, 0.1813, 0], ["Sb", "4h", 0, 0.34, 0.5], ["O", "4i", 0.4458, 0, 0.6832], ["O", "8j", 0.1294, 0.1893, 0.329]], "relaxed_in": "r²SCAN", "starting_structure": "a calculated one from the Open Quantum Materials Database"}, "values": {"conductivity_W_per_m_K": 6.8, "conductivity_by_axis_W_per_m_K": {"a": 7.0, "b": 4.8, "c": 7.7}, "principal_conductivities_W_per_m_K": [4.8, 6.0, 9.6], "isotopically_pure_conductivity_W_per_m_K": 6.8, "conductivity_in_100_nm_grains_W_per_m_K": 4.6, "conductivity_by_axis_within_one_100_nm_grain_W_per_m_K": {"a": 5.0, "b": 3.5, "c": 4.8}, "frequency_below_which_heat_is_carried_in_100_nm_grains_cm-1": {"50%": 89, "90%": 226}, "percent_of_heat_by_the_lowest_three_branches_in_100_nm_grains": 39, "lattice_thermal_diffusivity_mm2_per_s": 2.8, "isochoric_heat_capacity_MJ_per_m3_K": 2.47, "heat_carriers": {"median_free_path_nm": 24, "median_speed_km_per_s": 2.4, "median_lifetime_ps": 11, "percent_of_heat_capacity_that_carries_half_the_heat": 2.0}, "frequency_below_which_heat_is_carried_cm-1": {"50%": 50, "90%": 185}, "percent_of_heat_by_frequency_cm-1": {"0 to 50": 50, "50 to 100": 17, "100 to 150": 16, "150 to 200": 8, "200 to 250": 4, "250 to 300": 2, "over 300": 3}, "percent_of_heat_by_branch": {"1": 19, "2": 26, "3": 10, "4": 5, "5": 4, "6": 4, "7 to 30": 32}, "modes_that_carry_the_most_heat": [{"branch": 2, "at": "q = (1/11, 0, 0)", "equivalent_wavevectors": 2, "frequency_cm-1": 13, "speed_km_per_s": 4.1, "lifetime_ps": 220, "percent_of_heat": 4.8}, {"branch": 1, "at": "q = (1/11, 1/5, 0)", "equivalent_wavevectors": 4, "frequency_cm-1": 15, "speed_km_per_s": 3.2, "lifetime_ps": 94, "percent_of_heat": 2.6}, {"branch": 2, "at": "q = (1/11, 1/5, −1/9)", "equivalent_wavevectors": 4, "frequency_cm-1": 24, "speed_km_per_s": 4.7, "lifetime_ps": 38, "percent_of_heat": 2.2}, {"branch": 2, "at": "q = (0, 1/5, 0)", "equivalent_wavevectors": 2, "frequency_cm-1": 14, "speed_km_per_s": 1.9, "lifetime_ps": 290, "percent_of_heat": 1.8}, {"branch": 1, "at": "q = (1/11, 0, 0)", "equivalent_wavevectors": 2, "frequency_cm-1": 12, "speed_km_per_s": 2.0, "lifetime_ps": 320, "percent_of_heat": 1.7}, {"branch": 2, "at": "q = (0, 1/5, 1/9)", "equivalent_wavevectors": 4, "frequency_cm-1": 28, "speed_km_per_s": 3.0, "lifetime_ps": 53, "percent_of_heat": 1.3}, {"branch": 3, "at": "q = (1/11, 0, 0)", "equivalent_wavevectors": 2, "frequency_cm-1": 24, "speed_km_per_s": 4.0, "lifetime_ps": 53, "percent_of_heat": 1.1}, {"branch": 1, "at": "q = (0, 1/5, 1/9)", "equivalent_wavevectors": 4, "frequency_cm-1": 16, "speed_km_per_s": 1.8, "lifetime_ps": 120, "percent_of_heat": 1.0}], "heat_capacity_weighted_anharmonic_linewidth_percent_of_frequency": 2.5, "cubic_forces_at_classical_thermal_displacements_percent_of_harmonic": 20, "four_phonon_percent_of_heat_carrying_phonons_scattering": 24, "tunnelling_percent_of_conductivity": 3}, "ground_state": {"method": "r²SCAN", "program": "dft", "energy_above_hull_meV_per_atom": 40, "magnetic_order": "none"}, "notes_on_the_results": {"notes": ["The direction of the lowest principal value lies along b.", "The conductivity would be 51% higher without four-phonon scattering, and 1% lower in the relaxation-time approximation. The rise without four-phonon scattering is more than those collisions' share suggests, partly since it rests on modes with little other scattering, which are sampled coarsely.", "Our own correction for the longest sound waves, which phono3py's mesh samples poorly, gives 10% of the conductivity.", "The grains' walls are taken to scatter every phonon. The conductivity in grains includes 0.21 W/(m K) of tunnelling, which was calculated again with the walls' scattering added to the modes' widths. The values by axis within one grain include tunnelling.", "Tunnelling isn't calculated again for the mean values without four-phonon scattering and with one isotope of each element, but is held at 0.21 W/(m K).", "By the fitted force constants, the lowest optical mode at Γ is 59 cm⁻¹, moving the atoms mostly along b, with 100% of its kinetic energy on Au; and the lowest mode of the waves that double the cell, at the zone-boundary point q = (1, 0, 0) ≡ (0, 1, 0), is 28 cm⁻¹, with 68% of its kinetic energy on Au, 20% on Sb and 11% on O. Under 40 cm⁻¹ the fit can be off by tens of cm⁻¹, and can hide a weak instability. A mode can be low because its atoms are heavy, so these shares needn't show which atom is held most loosely.", "A separate calculation of its harmonic spectrum, by frozen waves, found no imaginary mode at its own wavevectors.", "The remaining notes are on the crystal's structure and ground state.", "The ground state's bands, in r²SCAN, touch or overlap only slightly, and that functional can close a real gap."]}, "run_times": {"this_property": ["Drawing of randomly displaced supercells: 2 s on 4 vCPUs (Intel Xeon).", "r²SCAN single point, 146 runs: from 7 s (30 atoms, 36 k-points) to 87 s (50 atoms, 36 k-points) on 16 vCPUs, summing to 60 min.", "phono3py and FourPhonon, phonon Boltzmann transport with three-phonon scattering and randomly sampled four-phonon processes, after a fit of force constants to given forces (10 atoms, 990 three-phonon q-points): 6.7 min on 16 vCPUs (AMD EPYC).", "Together these used 18 vCPU-hours."]}}